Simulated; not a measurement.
{"formula": "Mn3ClF5", "space_group": "Cmmm", "property": "magnetic ground state among collinear orders", "method": {"name": "r²SCAN+U (U = 1.7 eV on Mn)", "program": "dft", "known_error": "On oxides and halides with a U in our tests, it told rightly whether a magnet has a net moment or is an antiferromagnet in 158 of 184, missed measured ordered moments by 0.3 μB on average, and gave an order to 10 of 11 that really have none. Its competing phases and elements may have used any of our builds. Put on one zero, their energies agreed within 0.13 meV per atom in nine of ten, but about one magnetic run in fifty ended in another state."}, "notes": ["The moments are spins alone, and a site's is that within a sphere whose radius is about 0.4 of its atom's shortest bond.", "A label such as Mn1 counts that element's sites, in the structure's order.", "In our tests on five chlorides and bromides, the gap in r²SCAN with a U was up to 1.5 eV too narrow. We have tested no fluoride, whose gap may be several eV too narrow."], "caution": "Some of these results are doubtful; see the notes after them.", "values": {"magnetic_order": "ferrimagnetic", "kind_of_order_is_decided_in_this_method": true, "net_moment_μB_per_formula_unit": 0.0, "site_moments_μB": {"Mn1": 4.26, "Mn2": -4.21, "Mn3": 4.3, "Mn4": -4.2, "F2": -0.04}, "list_of_orders": [{"order": "the ground state's order (spins opposed in none of the Mn1–Mn1 pairs at 3.41 Å, all of the Mn3–Mn4 pairs at 3.79 Å, all of the Mn1–Mn2 pairs at 3.81 Å and all of the Mn1–Mn4 pairs at 4.57 Å)", "energy_meV_per_magnetic_atom": -19.8}, {"order": "spins opposed in none of the Mn1–Mn1 pairs at 3.41 Å, none of the Mn3–Mn4 pairs at 3.79 Å, all of the Mn1–Mn2 pairs at 3.81 Å and all of the Mn1–Mn4 pairs at 4.57 Å", "energy_meV_per_magnetic_atom": -17.0}, {"order": "spins opposed in none of the Mn1–Mn1 pairs at 3.41 Å, all of the Mn3–Mn4 pairs at 3.79 Å, half of the Mn1–Mn2 pairs at 3.81 Å and all of the Mn1–Mn4 pairs at 4.57 Å", "energy_meV_per_magnetic_atom": -15.6}, {"order": "spins opposed in all of the Mn1–Mn1 pairs at 3.41 Å, half of the Mn3–Mn4 pairs at 3.79 Å, half of the Mn1–Mn2 pairs at 3.81 Å and half of the Mn1–Mn4 pairs at 4.57 Å", "energy_meV_per_magnetic_atom": -9.3}, {"order": "parallel spins", "energy_meV_per_magnetic_atom": 0}]}, "structure": {"cell": {"a": 6.804, "b": 22.372, "c": 3.399}, "sites": [["Mn", "2a", 0, 0, 0], ["Mn", "2c", 0.5, 0, 0.5], ["Mn", "4i", 0, 0.3403, 0], ["Mn", "4j", 0, 0.1891, 0.5], ["Cl", "4i", 0, 0.1075, 0], ["F", "4h", 0.1969, 0, 0.5], ["F", "4i", 0, 0.2433, 0], ["F", "4i", 0, 0.4364, 0], ["F", "8q", 0.19, 0.3259, 0.5]], "relaxed_in": "r²SCAN+U (U = 1.7 eV on Mn)", "starting_structure": "a calculated one from the Alexandria database"}, "ground_state": {"method": "r²SCAN+U", "program": "dft", "energy_above_hull_meV_per_atom": 37}, "notes_on_the_results": {"notes": ["By their coarse meshes of k-points, the list's energies can be several meV off.", "Spins are parallel out to 3.40 Å, and opposed in all of the Mn3–Mn4 pairs at 3.78 Å and in all of the Mn1–Mn2 pairs at 3.80 Å.", "This is the lowest state found from 41 collinear starts. The list's distances and energies, per Mn, are from rougher runs with fewer k-points, on the structure relaxed from parallel spins. With the two compared states relaxed and with the full k-points, this state lies 20 meV per Mn below parallel spins. The list leaves out further states, from −15.5 up."]}}